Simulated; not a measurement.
{"formula": "VRu3P2", "space_group": "Pmc2_1", "property": "plasma frequency and Fermi velocity", "method": {"name": "r²SCAN", "program": "The DFT code and BoltzTraP2 26.3.1", "known_error": "In our tests on 28 metals, its plasma frequencies missed the measured ones by 13% in the median and were mostly too high, most of all in the magnets Fe and FeSn, at 1.7 and 2.6 times the measured."}, "notes": ["BoltzTraP2 interpolated the bands from 944 irreducible k-points. The sums over the Fermi surface are at 300 K, without spin–orbit coupling. The plasma frequency is Drude's, unscreened. All electrons are taken to have one mean free path λ, which isn't calculated. Correlations that make electrons heavier are left out.", "These are the figures of the magnetic order that is given, and can change much with that order.", "The remaining notes are on the crystal's structure and ground state.", "r²SCAN can give a metal moments that are too large, or that the real one lacks, and can choose the wrong order."], "caution": "Some of these results are doubtful; see the notes after them.", "values": {"plasma_frequency_eV": 1.17, "rms_fermi_velocity_1e5_m_per_s": 1.56, "resistivity_times_mean_free_path_1e-16_ohm_m2": 59.7, "lowest_plasma_frequency_eV": 1.05, "highest_plasma_frequency_eV": 1.27, "resistivity_times_mean_free_path_along_best_axis_1e-16_ohm_m2": 51.1, "resistivity_times_mean_free_path_along_worst_axis_1e-16_ohm_m2": 86.0}, "structure": {"cell": {"a": 3.795, "b": 6.778, "c": 6.113}, "sites": [["V", "2a", 0, 0.0857, 0], ["Ru", "2a", 0, 0.3188, 0.3756], ["Ru", "2b", 0.5, 0.1878, 0.6694], ["Ru", "2b", 0.5, 0.4057, 0.0533], ["P", "2a", 0, 0.3684, 0.7546], ["P", "2b", 0.5, 0.1324, 0.2863]], "relaxed_in": "r²SCAN", "starting_structure": "a calculated one from the Alexandria database"}, "ground_state": {"method": "r²SCAN", "program": "dft", "energy_above_hull_meV_per_atom": 0, "magnetic_order": "antiferromagnetic"}, "notes_on_the_results": {"notes": ["The plasma frequency is 1.27 eV along a, 1.20 along c and 1.05 along b, with a root mean square of 1.17. On their own k-mesh, these sums have 0.28 states per eV and atom at the Fermi level.", "The resistivity times λ is 51.1 × 10⁻¹⁶ Ω m² along a, 52.5 along c and 86.0 along b, with a harmonic mean of 59.7.", "In this method it has few carriers, whose number rests on a slight overlap of the bands, so these figures are only rough."]}, "run_times": {"this_property": ["r²SCAN single point with band energies, 6 runs (12 atoms, 540 k-points, spin-polarised): from 39 s (bands at 130 k-points) to 81 s (bands at 365 k-points) on 16 vCPUs (AMD EPYC), summing to 6.2 min.", "BoltzTraP2, band interpolation and Boltzmann transport, 3 runs (12 atoms): from 4 s (12 bands, 130 irreducible k-points) to 6 s (14 bands, 944 irreducible k-points) on 4 vCPUs (AMD EPYC), summing to 14 s.", "Together these used 1.7 vCPU-hours."]}}